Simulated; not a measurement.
{"formula": "Sr2Pt4AgGe3", "space_group": "P-4m2", "property": "electric field gradients and quadrupole couplings", "method": {"name": "r²SCAN", "program": "dft", "known_error": "These runs use's own PAW data, which differ from the ground state's."}, "notes": ["The gradients are for atoms at rest. Vzz is the tensor's principal value of largest size. A coupling is the size of eQVzz/h, for the isotope's tabulated quadrupole moment Q (Stone, IAEA, INDC(NDS)-0833, 2021). A site's number counts its element's sites in the structure's order.", "Spin–orbit coupling is left out, which can move the gradients at and beside Pt. In our tests it moved some heavy elements' by next to nothing, and Bi's in Bi₂Se₃ by over half."], "caution": "Some of these results are doubtful; see the notes after them.", "values": {"sites": {"Sr": {"Vzz_1e21_V_per_m2": 1.82, "asymmetry": 0.33, "isotope": "87Sr", "quadrupole_coupling_size_MHz": 13.4, "highest_NQR_line_MHz": 2.21}, "Pt1": {"Vzz_1e21_V_per_m2": 11.4, "asymmetry": 0.0, "Vzz_axis": "along c"}, "Pt2": {"Vzz_1e21_V_per_m2": 10.7, "asymmetry": 0.0, "Vzz_axis": "along c"}, "Pt3": {"Vzz_1e21_V_per_m2": 12.2, "asymmetry": 0.57, "Vzz_axis": "at right angles to c"}, "Ag": {"Vzz_1e21_V_per_m2": 2.71, "asymmetry": 0.0}, "Ge1": {"Vzz_1e21_V_per_m2": -5.39, "asymmetry": 0.0, "isotope": "73Ge", "quadrupole_coupling_size_MHz": 25.6, "highest_NQR_line_MHz": 4.26}, "Ge2": {"Vzz_1e21_V_per_m2": -4.02, "asymmetry": 0.18, "isotope": "73Ge", "quadrupole_coupling_size_MHz": 19.1, "highest_NQR_line_MHz": 3.17}}}, "structure": {"cell": {"a": 4.409, "c": 10.337}, "sites": [["Sr", "2g", 0, 0.5, 0.2523], ["Pt", "1a", 0, 0, 0], ["Pt", "1b", 0.5, 0.5, 0], ["Pt", "2g", 0, 0.5, 0.6433], ["Ag", "1c", 0.5, 0.5, 0.5], ["Ge", "1d", 0, 0, 0.5], ["Ge", "2g", 0, 0.5, 0.8792]], "relaxed_in": "r²SCAN", "starting_structure": "a calculated one from the Alexandria database"}, "ground_state": {"method": "r²SCAN", "program": "dft", "energy_above_hull_meV_per_atom": 40, "magnetic_order": "none"}, "notes_on_the_results": {"notes": ["By Löwdin's projections in the DFT code, Pt1's d orbitals hold 9.03 electrons, and dxy + dx²−y² − (dxz + dyz)/2 − dz² is −0.07, with z along the axis of Vzz; Pt2's d orbitals hold 9.03 electrons, and dxy + dx²−y² − (dxz + dyz)/2 − dz² is −0.06, with z along the axis of Vzz; Pt3's d orbitals hold 9.10 electrons, and dxy + dx²−y² − (dxz + dyz)/2 − dz² is −0.13, with z along the axis of Vzz. These counts move charge from anions to cations, so they compare only between sites with like neighbours, and to about 0.03 electron. A positive imbalance makes Vzz more positive, but uneven p orbitals, which aren't counted, often outweigh it.", "The gradient at Pt1, Pt2 and Pt3 is what is left of large parts that cancel.", "At Sr, Ag, Ge1 and Ge2, a coarser mesh of k-points may change the gradient by up to a quarter, or by 0.04 × 10²¹ V/m² where it is small.", "We haven't compared a gradient at Pt1, Pt2 and Pt3 with measurement, so the known error doesn't cover it."]}, "run_times": {"this_property": ["r²SCAN single point with electric field gradients (10 atoms, 1,960 k-points): 4.0 min on 4 vCPUs (Intel Xeon).", "r²SCAN single point with electric field gradients on a coarser k-mesh as a check (10 atoms, 968 k-points): 54 s on 4 vCPUs (Intel Xeon).", "r²SCAN single point (10 atoms, 432 k-points): 45 s on 4 vCPUs (AMD EPYC).", "Together these used 23 vCPU-minutes."]}}